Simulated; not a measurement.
{"formula": "Fe14ZnAl", "space_group": "P4/mmm", "property": "magnetic ground state among collinear orders", "method": {"name": "r²SCAN", "program": "dft", "known_error": "On metals of V to Ni other than oxides and halides in our tests, it told rightly whether a magnet has a net moment or is an antiferromagnet in 82 of 96, made strong magnets' net moments 14% too large on average, and gave moments to 13 of 22 that have no magnetic order. Its competing phases and elements may have used any of our builds. Put on one zero, their energies agreed within 0.13 meV per atom in nine of ten, but about one magnetic run in fifty ended in another state."}, "notes": ["The moments are spins alone, and a site's is that within a sphere whose radius is about 0.4 of its atom's shortest bond.", "A label such as Fe1 counts that element's sites, in the structure's order.", "Moments that are too large can reverse the polarisation's sign, as they do in iron.", "r²SCAN puts the magnetic metals Cr, Fe and Co too low in energy beside many of their compounds, so one that has been made can seem unstable, most of all where that element is among its competing phases.", "In our tests r²SCAN made most magnetic metals' net moments too large, a few by over half. A weak moment can be several times too large, and even a large one may not be real."], "caution": "Some of these results are doubtful; see the notes after them.", "values": {"magnetic_order": "ferromagnetic", "kind_of_order_is_decided_in_this_method": true, "net_moment_μB_per_formula_unit": 35.94, "magnetisation_T": 2.2, "site_moments_μB": {"Fe1": 2.64, "Fe2": 2.66, "Fe3": 2.66, "Fe4": 2.82, "Fe5": 2.74, "Zn": -0.09, "Al": -0.15}, "spin_polarisation_at_fermi_level_percent": -46, "list_of_orders": [{"order": "parallel spins", "energy_meV_per_magnetic_atom": 0}, {"order": "spins opposed in none of the Fe1–Fe5 pairs at 2.47 Å, none of the Fe2–Fe5 pairs at 2.48 Å and half of the Fe3–Fe5 pairs at 2.51 Å", "energy_meV_per_magnetic_atom": 95}, {"order": "spins opposed in none of the Fe1–Fe5 pairs at 2.47 Å, all of the Fe2–Fe5 pairs at 2.48 Å and none of the Fe3–Fe5 pairs at 2.51 Å", "energy_meV_per_magnetic_atom": 97}, {"order": "spins opposed in all of the Fe1–Fe5 pairs at 2.47 Å, none of the Fe2–Fe5 pairs at 2.48 Å and none of the Fe3–Fe5 pairs at 2.51 Å", "energy_meV_per_magnetic_atom": 101}]}, "structure": {"cell": {"a": 5.766, "c": 5.726}, "sites": [["Fe", "1a", 0, 0, 0], ["Fe", "1c", 0.5, 0.5, 0], ["Fe", "2e", 0, 0.5, 0.5], ["Fe", "2f", 0, 0.5, 0], ["Fe", "8r", 0.249, 0.249, 0.244], ["Zn", "1b", 0, 0, 0.5], ["Al", "1d", 0.5, 0.5, 0.5]], "relaxed_in": "r²SCAN", "starting_structure": "a calculated one from the Alexandria database"}, "ground_state": {"method": "r²SCAN", "program": "dft", "energy_above_hull_meV_per_atom": 13}, "notes_on_the_results": {"notes": ["By their coarse meshes of k-points, the list's energies can be several meV off.", "The polarisation is averaged over about 0.1 eV, and is negative since it favours the minority spin.", "This is the lowest state found from 26 collinear starts. The list's distances and energies, per Fe, are from rougher runs with fewer k-points, on the structure relaxed from parallel spins. With the two compared states relaxed and with the full k-points, the best other state (spins opposed in none of the Fe1–Fe5 pairs at 2.47 Å, all of Fe2–Fe5 at 2.48 Å and none of Fe3–Fe5 at 2.51 Å) lies 96 meV per Fe higher. The list leaves out further states, from +177 up."]}}